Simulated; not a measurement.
{"formula": "Li3Si9B36C", "space_group": "R3m", "property": "relaxed structure and formation energy", "method": {"name": "r²SCAN", "program": "dft", "known_error": "On alloys and other crystals with few anions or none in our tests, it missed measured formation enthalpies by 0.05 eV per atom and volumes by 1.5% on average. Its competing phases and elements may have used any of our builds. Put on one zero, their energies agreed within 0.13 meV per atom in nine of ten, but about one magnetic run in fifty ended in another state."}, "notes": ["A learned potential took the relaxation's first steps, and DFT finished it. No distortion of lower symmetry was looked for, except any that an order of spins or orbitals brings, so the crystal may be unstable against one.", "The hull is built from a list of measured and predicted phases of these elements, in the same method. Most of those were relaxed by a learned potential and then loosely by DFT, which in a few left the potential's cell as it was.", "The states at the Fermi level are averaged over about 0.1 eV.", "A label such as Si1 counts that element's sites, in the structure's order.", "Our list of phases has no other structure of this formula, so none was compared."], "structure": {"cell": {"a": 10.062, "c": 16.439}, "sites": [["Li", "9b", 0.16, 0.84, 0], ["Si", "3a", 0, 0, 0.1115], ["Si", "3a", 0, 0, 0.2529], ["Si", "3a", 0, 0, 0.6369], ["Si", "9b", 0.132, 0.868, 0.2878], ["Si", "9b", 0.2019, 0.7981, 0.7399], ["B", "9b", 0.098, 0.902, 0.5765], ["B", "9b", 0.147, 0.853, 0.4106], ["B", "9b", 0.1906, 0.8094, 0.6161], ["B", "9b", 0.2461, 0.7539, 0.4504], ["B", "18c", 0.0038, 0.1767, 0.8793], ["B", "18c", 0.0078, 0.3041, 0.5638], ["B", "18c", 0.0425, 0.3693, 0.4621], ["B", "18c", 0.1572, 0.4878, 0.1482], ["C", "3a", 0, 0, 0.7469]], "relaxed_in": "r²SCAN", "before_relaxation": {"source": "a guess, made by putting other elements into another crystal's structure, and relaxing or resizing it with learned potentials", "space_group": "R3m", "cell": {"a": 10.077, "c": 16.362}, "sites": [["Li", "9b", 0.163, 0.837, 0], ["Si", "3a", 0, 0, 0.104], ["Si", "3a", 0, 0, 0.2464], ["Si", "3a", 0, 0, 0.6274], ["Si", "9b", 0.131, 0.869, 0.2796], ["Si", "9b", 0.2032, 0.7968, 0.7332], ["B", "9b", 0.0981, 0.9019, 0.5684], ["B", "9b", 0.148, 0.852, 0.4032], ["B", "9b", 0.1903, 0.8097, 0.6091], ["B", "9b", 0.2466, 0.7534, 0.4431], ["B", "18c", 0.004, 0.1774, 0.8717], ["B", "18c", 0.0076, 0.3041, 0.5568], ["B", "18c", 0.0425, 0.3699, 0.4544], ["B", "18c", 0.156, 0.4871, 0.1411], ["C", "3a", 0, 0, 0.7398]]}}, "values": {"formation_energy_eV_per_atom": -0.119, "energy_above_hull_meV_per_atom": 24, "cohesive_energy_eV_per_atom": 5.78, "band_gap_eV": 0.0, "states_at_fermi_level_per_eV_per_atom": 0.27, "unenhanced_sommerfeld_coefficient_mJ_per_K2_per_mol_of_atoms": 0.64, "density_g_per_cm3": 2.33, "volume_Å3_per_atom": 9.81, "magnetic_order": "none", "dimensions_of_bonding": 3, "is_polar": true, "nearest_neighbours_Å": {"B–C": 1.64, "B–B": 1.7, "Si–C": 1.81, "Si–B": 1.97, "Si–Si": 2.32, "Li–B": 2.49}, "neighbours": {"Li": "10 B at 2.49 to 2.97 Å and 4 Si (2 at 2.83 and 2 at 2.84 Å) [2 more B at 3.09 Å]", "Si1 and Si2": "4 Si at 2.32 to 2.38 Å [tetrahedron, angles 104 to 114°]", "Si3": "1 C at 1.81 Å and 3 B at 1.97 Å [SiCB₃ tetrahedron, angles 97 to 120°]", "Si4 and Si5": "3 B at 2.03 to 2.05 Å, 1 Si at 2.37 to 2.38 Å and 2 Li at 2.83 to 2.84 Å", "B1": "5 B (3 at 1.74 and 2 at 1.82 Å) and 1 Si at 1.97 Å", "B2": "5 B (2 at 1.79, 2 at 1.80 and 1 at 1.85 Å) and 1 Si at 2.04 Å", "B3": "5 B (1 at 1.74, 2 at 1.77 and 2 at 1.82 Å), 1 Si at 2.04 Å and 2 Li at 2.78 Å", "B4": "1 C at 1.64 Å and 5 B (2 at 1.80, 2 at 1.81 and 1 at 1.85 Å)", "B5": "6 B at 1.70 to 1.83 Å and 1 Li at 2.49 Å", "B6": "5 B at 1.74 to 1.83 Å, 1 Si at 2.05 Å and 1 Li at 2.63 Å", "B7": "5 B at 1.77 to 1.83 Å, 1 Si at 2.03 Å and 1 Li at 2.97 Å", "B8": "6 B at 1.75 to 1.83 Å and 1 Li at 2.97 Å", "C": "3 B at 1.64 Å and 1 Si at 1.81 Å"}, "lowest_mixture_of_other_formulas": [{"formula": "LiSiB6", "space_group": "Cmce", "share_of_atoms": 0.459, "formation_energy_eV_per_atom": -0.225, "structure_is_from": "the Materials Project"}, {"formula": "SiB3", "space_group": "Imma", "share_of_atoms": 0.454, "formation_energy_eV_per_atom": -0.043, "structure_is_from": "the Materials Project"}, {"formula": "LiB13C2", "space_group": "Imma", "share_of_atoms": 0.061, "formation_energy_eV_per_atom": -0.199, "structure_is_from": "the Materials Project"}, {"formula": "SiC", "space_group": "P6_3mc", "share_of_atoms": 0.025, "formation_energy_eV_per_atom": -0.3, "structure_is_from": "the Materials Project"}], "energy_above_that_mixture_meV_per_atom": 24}, "notes_on_the_results": {"notes": ["The formation energy is relative to bcc Li, diamond Si, α-rhombohedral B and graphite.", "The relaxed crystal is itself among the listed phases, one built by analogy with a form of Mg₃Si₉B₃₆C.", "No moments survive from a start with parallel spins.", "Its Fermi level lies about 0.3 eV below a gap of about 2.5 eV, with 3 holes between them for every 49 atoms."]}, "run_times": {"relaxation_and_ground_state": ["The learned potential PET-MAD, first guess at the structure, which DFT may not use (49 atoms): 16 s on 4 vCPUs (AMD EPYC).", "r²SCAN single point, 4 runs (49 atoms): from 16 s (80 k-points, light settings) to 31 s (175 k-points) on 16 vCPUs (Intel Xeon), summing to 94 s.", "r²SCAN relaxation (49 atoms, 108 k-points, 6 steps): 28 s on 16 vCPUs (Intel Xeon).", "r²SCAN single point with band energies (49 atoms, 108 k-points, bands at 69 k-points): 38 s on 16 vCPUs (Intel Xeon).", "Together these used 44 vCPU-minutes."]}}